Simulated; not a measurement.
{"formula": "NpSe2I2", "space_group": "C2/m", "property": "refractive index and optical absorption", "method": {"name": "r²SCAN+rVV10 by independent particles, moved to HSE06's gap, without excitons, local fields, phonons or spin–orbit coupling", "program": "dft", "known_error": "We have no test on magnets, and in our tests on 54 other crystals with direct gaps over 1.2 eV, it missed the refractive index measured below the gap by 3% on average."}, "notes": ["Spin–orbit coupling, which is left out, splits a partly filled f shell, and may change the gap and this spectrum markedly.", "The onsets share the error of HSE06's gap. We have no test on such magnets, and in our tests on four magnetic dioxides of actinides HSE06 missed the measured gap by 0.3 eV on average.", "The remaining notes are on the crystal's structure and ground state.", "A partly filled 5f shell has several states in r²SCAN, and a calculation can end in one that is up to 0.1 eV per atom above the lowest, with another gap and another ranking of the magnetic orders.", "The ground state's moments on neptunium are the spins alone, without the orbital moments that spin–orbit coupling brings. The real moments on neptunium, and their order, may be quite different, or they may vanish.", "r²SCAN puts the filled 5f levels of neptunium too high and the empty ones too low, so the real gap may be much wider than r²SCAN's, as it was by 1.5 to 2 eV in our tests of three dioxides.", "r²SCAN+rVV10 can choose the wrong magnetic order, or give one to a crystal that really has none."], "caution": "The crystal's structure or ground state is in some doubt; see the notes after the results.", "values": {"refractive_index_at_long_wavelengths": 2.47, "electronic_permittivity": 6.08, "refractive_index_at_589_nm": 2.67, "refractive_index_at_589_nm_by_polarisation": {"at 15° from b": 2.32, "at 40° from c": 2.68, "at 23° from a": 2.98}, "birefringence_at_long_wavelengths": 0.203, "birefringence_at_589_nm": 0.651, "abbe_number": null, "onset_of_direct_absorption_at_1_per_μm_eV": 1.69, "onset_above_band_gap_eV": 0.06, "onset_of_direct_absorption_at_10_per_μm_eV": 1.86, "direct_absorption_at_589_nm_per_μm": 9.8, "efficiency_of_an_ideal_solar_cell_0.5_μm_thick_by_direct_absorption_percent": 27.9}, "structure": {"cell": {"a": 7.54, "b": 13.553, "c": 7.564, "beta": 111.61}, "sites": [["Np", "4g", 0, 0.1423, 0], ["Se", "4i", 0.1164, 0, 0.3099], ["Se", "4i", 0.3097, 0, 0.132], ["I", "8j", 0.2428, 0.1932, 0.7496]], "relaxed_in": "r²SCAN+rVV10", "starting_structure": "a calculated one from the Alexandria database"}, "ground_state": {"method": "r²SCAN+rVV10", "program": "dft", "energy_above_hull_meV_per_atom": 16, "magnetic_order": "antiferromagnetic"}, "notes_on_the_results": {"notes": ["Every transition is moved up by 0.88 eV, which makes the least direct gap 1.66 eV, as in HSE06. The band gap in HSE06 is 1.62 eV, and without phonons nothing is absorbed between the two.", "The transition across r²SCAN+rVV10's least direct gap is weak: its Kane energy 2|p|²/m is 0.01 eV, as a mean over polarisations. No transition at that point up to 3.0 eV higher has a mean Kane energy of 1 eV.", "Some polarisation reaches 1 per μm at 1.66 eV, and at 1.75 eV all of them do, a spread of 0.08 eV. The first polarisation lies at 60° from b and the last at 33° from c, 89° apart.", "Up to 9 eV, the mean ε₂, smoothed by 0.1 eV, has peaks of 2.8 at 2.0 eV, 3.8 at 4.3 eV and 7.6 at 6.8 eV.", "Light of 589 nm lies above the direct gap, so the index there is the real part of a complex one, which we haven't tested and which can change fast with the wavelength. The mean index doesn't rise from 656 nm to 486, where it is 2.92 and 2.60, so it has no Abbe number.", "Sunlight (AM1.5G) offers 24.7 mA/cm² above the band gap of 1.62 eV, of which a film 500 nm thick on a mirror, with no reflection at its front, absorbs 22.9. With only the radiative loss of a perfect absorber with that gap, a film's efficiency would be 27.9%. That is as uncertain as the absorption near the edge.", "The shift exceeds the gap that it corrects, so the strength of the absorption near the edge is uncertain. Where that absorption is strong, the index is uncertain too, even at long wavelengths. In a magnet one shift for all transitions is crude, and those within an ion's own shell, which colour many such crystals, are missing. Its magnetic order, with its orbitals, has less symmetry than the given structure, and so adds to any difference between polarisations. Domains, or warmth, would average that part out. Local fields would lower the index and the absorption most for light polarised perpendicular to its layers. In our tests on four layered semiconductors, that index less the one within the layers was 0.2 to 0.6 too high, so a large birefringence may be half the real one, and a small one many times too small or of the wrong sign. With Np, spin–orbit coupling could lower the edge by anything from almost nothing to about 1.2 eV, and no value from this spectrum is corrected for that. If p, d or f levels of Np and I form a band edge, spin–orbit coupling mixes them, which can brighten a weak or forbidden transition, though not one that parity forbids, and can shrink the spread between polarisations. r²SCAN+rVV10 misplaces the f levels of Np, so the transitions from or to them are unreliable.", "The remaining notes are on the crystal's structure and ground state.", "Another structure of this formula, one from Alexandria in space group P-1, lies 6 meV per atom below the crystal.", "In its magnetic order, a distortion strains the crystal by up to 0.3% and shifts atoms by up to 0.04 Å, which is averaged out in the structure that is given.", "The ground state's band edges weren't searched for again with spin–orbit coupling, so its gap with that may be too wide."]}, "run_times": {"this_property": ["HSE06 single point with band energies, 2 runs (20 atoms, 12 k-points, bands at 9 k-points, spin-polarised): 45 to 56 min each on 32 vCPUs (Intel Xeon).", "PBEsol+U single point, 2 runs (20 atoms, 4 k-points, spin-polarised): 22 s to 2.0 min each on 4 vCPUs (Intel Xeon).", "PBEsol+U search for the lowest filling of the orbitals (20 atoms, 4 k-points, spin-polarised, light settings): 3.6 min on 4 vCPUs (Intel Xeon).", "r²SCAN+rVV10 single point with independent-particle optics (20 atoms, 90 k-points, 170 empty bands, k·p interpolation between the k-points, spin-polarised): 70 min on 32 vCPUs (Intel Xeon).", "r²SCAN+rVV10 single point with independent-particle optics (20 atoms, 90 k-points, 1 k-point for the optics, 82 empty bands, spin-polarised): 25 min on 16 vCPUs (Intel Xeon).", "Together these used 98 vCPU-hours."]}}